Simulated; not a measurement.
{"formula": "K2GeBr2Cl2", "space_group": "I4/mmm", "property": "relaxed structure and formation energy", "method": {"name": "r²SCAN+rVV10", "program": "dft"}, "notes": ["A learned potential took the relaxation's first steps, and DFT finished it. No distortion of lower symmetry was looked for, except any that an order of spins or orbitals brings, so the crystal may be unstable against one.", "The hull is built from a list of measured and predicted phases of these elements, in the same method. Most of those were relaxed by a learned potential and then loosely by DFT, which in a few left the potential's cell as it was.", "The formation energy is relative to bcc K, diamond Ge, solid Br₂ and Cl₂ molecules.", "Our list of phases has no other structure of this formula, so none was compared.", "The gap of a halide in r²SCAN+rVV10 is typically 25 to 35% too narrow, by our tests."], "structure": {"cell": {"a": 5.121, "c": 16.476}, "sites": [["K", "4e", 0, 0, 0.3647], ["Ge", "2a", 0, 0, 0], ["Br", "4e", 0, 0, 0.1688], ["Cl", "4c", 0, 0.5, 0]], "relaxed_in": "r²SCAN+rVV10", "before_relaxation": {"source": "a calculated one from the Open Quantum Materials Database", "space_group": "I4/mmm", "cell": {"a": 5.219, "c": 16.652}, "sites": [["K", "4e", 0, 0, 0.364], ["Ge", "2a", 0, 0, 0], ["Br", "4e", 0, 0, 0.1682], ["Cl", "4c", 0, 0.5, 0]]}}, "values": {"formation_energy_eV_per_atom": -1.54, "energy_above_hull_meV_per_atom": 40, "cohesive_energy_eV_per_atom": 3.18, "band_gap_eV": 1.48, "gap_is_direct": true, "least_direct_gap_eV": 1.48, "density_g_per_cm3": 2.93, "volume_Å3_per_atom": 30.86, "magnetic_order": "none", "dimensions_of_bonding": 3, "is_polar": false, "nearest_neighbours_Å": {"Ge–Cl": 2.56, "Ge–Br": 2.78, "K–Br": 3.23}, "neighbours": {"K": "5 Br (1 at 3.23 and 4 at 3.66 Å) and 4 Cl at 3.39 Å", "Ge": "4 Cl at 2.56 Å and 2 Br at 2.78 Å [GeCl₄Br₂ octahedron]", "Br": "1 Ge at 2.78 Å and 5 K (1 at 3.23 and 4 at 3.66 Å)", "Cl": "2 Ge at 2.56 Å (180° apart) and 4 K at 3.39 Å"}, "lowest_mixture_of_other_formulas": [{"formula": "K3Ge2Br7", "space_group": "P2_1/c", "share_of_atoms": 0.49, "formation_energy_eV_per_atom": -1.308, "structure_is_by_analogy": true}, {"formula": "KGeCl3", "space_group": "P2_1/m", "share_of_atoms": 0.306, "formation_energy_eV_per_atom": -1.544, "structure_is_by_analogy": true}, {"formula": "KCl", "space_group": "Fm-3m", "share_of_atoms": 0.204, "formation_energy_eV_per_atom": -2.288, "structure_is_from": "the Materials Project"}], "energy_above_that_mixture_meV_per_atom": 40}, "notes_on_the_results": {"notes": ["Through its 2 Br and 4 Cl, Ge shares corners with 4 Ge (Ge–Cl–Ge 180°). That count leaves out K.", "No moments survive from a start with parallel spins.", "The band gap is direct, at the zone-boundary point k = (0.5, 0.5, 0). Here k is in the reciprocal axes of the conventional cell."], "on_the_method": {"known_error": "On compounds with a large volume per atom in our tests, it missed measured formation enthalpies by 0.06 eV per atom and volumes by 1.7% on average. Its competing phases and elements may have used any of our builds. Put on one zero, their energies agreed within 0.13 meV per atom in nine of ten, but about one magnetic run in fifty ended in another state."}}, "run_times": {"relaxation_and_ground_state": ["The learned potential PET-MAD, first guess at the structure, which DFT may not use (7 atoms): 13 s on 4 vCPUs (AMD EPYC).", "r²SCAN+rVV10 single point, 2 runs (7 atoms): 8 s (200 k-points) and 9 s (75 k-points, spin-polarised) on 4 vCPUs (Intel Xeon).", "r²SCAN+rVV10 relaxation (7 atoms, 75 k-points, 5 steps): 10 s on 4 vCPUs (Intel Xeon).", "r²SCAN+rVV10 single point with band energies, 6 runs (7 atoms, 75 k-points): from 5 s to 8 s (both of those: bands at 7 k-points) on 4 vCPUs (Intel Xeon), summing to 38 s.", "Together these used 5.2 vCPU-minutes."]}}